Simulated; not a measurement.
{"material": "amorphous Si₅₀Y₃₂Al₁₈ oxide", "nominal_atomic_percent": {"Al": 6.55, "O": 63.64, "Si": 18.18, "Y": 11.64}, "how_its_cells_were_made": "The learned potential PET-MAD-S 1.6 cooled 6 melts of about 99 atoms (starting temperature 3900 to 4200 K) at 87 to 92 K/ps, with its pressure corrected to DFT's, to 45% of their starting temperature, and then to 300 K in a few ps. VASP, in r²SCAN+rVV10 without spin, then relaxed each glass's atoms and volume at 0 K. Springs kept the hot anions from pairing. So fast a quench leaves more disorder than a real glass has, and the composition may really crystallise or unmix.", "cell": "Number 2 of 6. One cell's values scatter about the glass's.", "atoms_in_the_cell": {"Al": 7, "O": 63, "Si": 18, "Y": 11}, "structure": {"method": "A learned potential's quench, last relaxed in r²SCAN+rVV10 by our DFT code.", "cubic_cell_side_angstrom": 10.796, "positions_angstrom": {"Al": [[4.61, 2.91, 1.44], [5.95, 0.33, 1.35], [7.32, 2.61, 2.98], [1.05, 9.34, 5.37], [0.22, 1.73, 5.1], [3.16, 0.18, 4.99], [9.59, 6.4, 8.42]], "O": [[6.16, 5.91, 9.87], [6.77, 5.43, 6.36], [5.85, 3.56, 8.33], [9.06, 8.03, 2.59], [7.63, 10.31, 3.74], [9.38, 6.06, 6.76], [5.39, 3.4, 10.74], [8.57, 7.71, 8.84], [2.76, 1.29, 8.27], [9.68, 9.25, 0.02], [0.89, 1.91, 3.42], [5.85, 1.87, 2.22], [8.89, 1.92, 2.61], [4.32, 4.43, 5.84], [4.66, 0.27, 5.94], [2.8, 8.96, 5.5], [2.29, 6.7, 0.08], [6.97, 4.23, 2.4], [3.17, 1.99, 4.84], [4.71, 8.36, 3.93], [5.61, 0.9, 8.13], [2.73, 6.58, 4.27], [1.43, 4.13, 0.56], [1.39, 0.23, 5.34], [2.32, 4.06, 3.71], [2.57, 8.69, 8.5], [8.02, 10.29, 9.04], [8.77, 2.19, 8.24], [10.46, 4.56, 2.55], [0.38, 7.04, 8.91], [9.9, 4.76, 9.02], [4.79, 8.1, 10.26], [4.96, 0.67, 10.76], [0.76, 7.44, 1.9], [1.56, 9.39, 0.1], [6.04, 6.69, 1.62], [8.97, 2.88, 10.64], [0.05, 0.55, 0.87], [8.56, 5.07, 4.49], [9.44, 0.79, 5.26], [3.17, 8.34, 1.85], [0.49, 2.69, 9.27], [3.38, 10.55, 3.31], [7.56, 0.32, 0.75], [2.17, 3.6, 7.51], [2.16, 6.58, 7.22], [4.66, 6.98, 6.05], [7.28, 10.69, 6.33], [0.21, 9.02, 3.91], [5.54, 9.59, 2.01], [4.37, 4.64, 2.01], [5.72, 5.88, 3.98], [3.12, 2.24, 2.01], [0.03, 3.79, 5.13], [10.77, 6.39, 4.2], [3.86, 5.12, 9.16], [7.09, 2.03, 4.66], [5.27, 9.2, 7.74], [7.29, 8.29, 0.14], [7.76, 7.54, 5.21], [0.34, 1.78, 6.9], [0.24, 10.7, 9.01], [0.38, 8.73, 6.86]], "Si": [[0.19, 10.23, 10.51], [7.83, 0.63, 4.91], [10.51, 7.68, 3.18], [1.43, 2.2, 8.0], [10.1, 4.83, 4.08], [1.92, 8.03, 0.87], [8.35, 8.92, 9.86], [4.12, 9.3, 2.71], [5.31, 4.48, 9.53], [2.44, 2.48, 3.45], [1.33, 7.86, 7.86], [6.03, 7.26, 0.05], [5.79, 5.27, 2.46], [5.4, 5.56, 5.55], [3.63, 7.68, 4.95], [5.78, 10.53, 7.0], [9.66, 3.16, 9.21], [8.16, 6.09, 5.74]], "Y": [[7.04, 1.65, 9.75], [4.22, 7.23, 8.31], [9.51, 0.2, 7.52], [2.0, 4.93, 5.67], [2.05, 5.42, 2.1], [10.63, 2.74, 1.38], [3.89, 10.39, 9.3], [9.14, 10.57, 2.08], [1.59, 5.04, 9.47], [4.38, 2.51, 6.98], [7.03, 8.16, 3.37]]}}, "density": {"method": "The volume that VASP's r²SCAN+rVV10 gave after the learned potential's quench.", "known_error": "It was 4% from the measured density (root mean square) in 45 oxide glasses and dense films.", "g_per_cm3": 3.54}, "thermal_conductivity": {"method": "Calculated by the harmonic theory of Allen and Feldman, in r²SCAN+rVV10 without spin, by our plane-wave PAW DFT code. That relaxed the cell's atoms again at its volume, to 0.003 eV/Å, and found its force constants by perturbation theory, at 500 eV and Γ. They were interpolated to 4×4×4 wavevectors, with the long-ranged forces of the Born charges. A mode's diffusivity sums its couplings to the others by the heat flux, and we gave that sum's delta function a Gaussian's standard deviation of 1.4 meV, which is four spacings of the lower half of the modes. The modes have Bose–Einstein statistics, and the structure is frozen at every temperature. Anharmonicity, the long free paths of sound waves, any electrons' heat and a film's interfaces are left out.", "known_error": "It usually reads low, and it failed its check on films. For about 55 bulk oxide glasses at room temperature, it gave a median 0.8 of the measured value, and 0.65 to 1.1 for eight in ten. About a quarter of those were measured as diffusivities, which we multiplied by our own heat capacities. For 19 oxide and nitride films the median was 0.8 too, but that range was 0.5 to 1.6, and it predicted the changes between one laboratory's films no better than assuming none. In–Zn and In–Ga–Zn oxides read 0.45 to 0.75, and no oxide of Hf or Zr could be checked. Other temperatures are nearly unchecked, and the cold values can be much lower still, as Si₃N₄'s was at 100 K.", "at_300_k_w_per_m_k": 0.825, "along_x_y_and_z_at_300_k_w_per_m_k": [0.792, 0.891, 0.793], "by_temperature_w_per_m_k": {"100 K": 0.411, "150 K": 0.576, "200 K": 0.688, "250 K": 0.767, "300 K": 0.825, "400 K": 0.902, "500 K": 0.949, "600 K": 0.978}}, "dielectric_response": {"method": "Perturbation theory in r²SCAN+rVV10 by our DFT code, on a shifted 2×2×2 mesh, with the ions' part from the harmonic modes at Γ. One soft mode can dominate that part in a cell.", "known_error": "These weren't themselves checked against measurements. In 356 oxide cells both constants were a median 2% above those of a method in VASP, whose static constant erred by about 25% against measured oxides. That one was 1.6 to 1.8 times too high for five of nine films with much La or Zr, and only 0.4 to 0.6 of the four highest measured constants, those of Nb₂O₅, SrTa₂O₆, LaLuO₃ and a bismuth borate.", "electronic_dielectric_constant": 2.88, "static_dielectric_constant": 9.06, "mean_born_charges_e": {"Al": 2.79, "O": -1.87, "Si": 3.22, "Y": 3.66}}, "run_times": ["r²SCAN+rVV10 relaxation, perturbation theory with a field and Allen–Feldman sums in our DFT code (99 atoms): 495 s on 16 vCPUs (AMD EPYC)."]}